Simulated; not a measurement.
{"formula": "LiSrAuS2", "space_group": "P2/c", "property": "refractive index and optical absorption", "method": {"name": "r²SCAN by independent particles, moved to HSE06's gap, without excitons, local fields, phonons or spin–orbit coupling", "program": "dft", "known_error": "In our tests on 54 crystals with direct gaps over 1.2 eV, it missed the refractive index measured below the gap by 3% on average, while Abbe numbers were about a quarter too high, and absorption near the edge was often only half the measured."}, "notes": ["If p, d or f levels of Au form a band edge, spin–orbit coupling mixes them, which can brighten a weak or forbidden transition, though not one that parity forbids, and can shrink the spread between polarisations.", "The onsets share the error of HSE06's gap. In our tests on 150 semiconductors to which it gave 1 to 4 eV, HSE06 missed the measured gap by 0.3 eV on average, and was up to about 1 eV too narrow in ionic ones.", "Coordinates of k are in the reciprocal axes of the conventional cell.", "The remaining notes are on the crystal's structure and ground state.", "The gap in r²SCAN is typically 20 to 30% too narrow, by our tests.", "With spin–orbit coupling a gap in r²SCAN is usually too narrow, so it needn't be nearer the real one than the gap without."], "caution": "Some of these results are doubtful; see the notes after them.", "values": {"refractive_index_at_long_wavelengths": 2.3, "electronic_permittivity": 5.3, "refractive_index_at_589_nm": 2.43, "refractive_index_at_589_nm_by_polarisation": {"nearly perpendicular to the ab plane": 2.28, "along b": 2.5, "at 5° from a": 2.51}, "birefringence_at_long_wavelengths": 0.202, "birefringence_at_589_nm": 0.23, "abbe_number": 13, "onset_of_direct_absorption_at_1_per_μm_eV": 3.56, "onset_above_band_gap_eV": 0.56, "onset_of_direct_absorption_at_10_per_μm_eV": 3.75, "direct_absorption_at_589_nm_per_μm": 0, "efficiency_of_an_ideal_solar_cell_0.5_μm_thick_by_direct_absorption_percent": 1.1}, "structure": {"cell": {"a": 6.872, "b": 4.669, "c": 7.35, "beta": 105.21}, "sites": [["Li", "2e", 0, 0.4818, 0.25], ["Sr", "2f", 0.5, 0.8052, 0.25], ["Au", "2a", 0, 0, 0], ["S", "4g", 0.2665, 0.3105, 0.0301]], "relaxed_in": "r²SCAN", "starting_structure": "a calculated one from the Alexandria database"}, "ground_state": {"method": "r²SCAN", "program": "dft", "energy_above_hull_meV_per_atom": 37, "magnetic_order": "none"}, "notes_on_the_results": {"notes": ["Every transition is moved up by 0.52 eV, which makes the least direct gap 3.36 eV, as in HSE06. The band gap in HSE06 is 3.00 eV, and without phonons nothing is absorbed between the two.", "The transition across r²SCAN's least direct gap, at the zone-boundary point k = (0.5, 0, 0), is weak: its Kane energy 2|p|²/m is 0.92 eV, as a mean over polarisations. The first transition at that point whose mean Kane energy is 1 eV or more lies 0.31 eV higher.", "Some polarisation reaches 1 per μm at 3.41 eV, and at 3.57 eV all of them do, a spread of 0.15 eV. The first polarisation lies at 7° from c and the last perpendicular to the bc plane, 83° apart.", "Up to 10 eV, the mean ε₂, smoothed by 0.1 eV, has a peak of 9.3 at 5.7 eV.", "Sunlight (AM1.5G) offers 1.9 mA/cm² above the band gap of 3.00 eV, of which a film 500 nm thick on a mirror, with no reflection at its front, absorbs 0.4 by direct transitions. With only the radiative loss of a perfect absorber with that gap, a film's efficiency would be 1.1%. With so indirect a gap a real film also absorbs with a phonon's help, as silicon does, and could be far more efficient.", "Spin–orbit coupling, which is left out, narrows the least direct gap by 0.13 eV, and may move the onsets by as much."]}, "run_times": {"this_property": ["HSE06 single point with band energies (10 atoms, 50 k-points, bands at 5 k-points): 21 s on 16 vCPUs (Intel Xeon).", "r²SCAN single point with independent-particle optics (10 atoms, 72 k-points, 97 bands, k·p interpolation between the k-points): 1.7 min on 4 vCPUs (Intel Xeon).", "r²SCAN single point with independent-particle optics (10 atoms, 72 k-points, 1 k-point for the optics, 30 empty bands): 17 s on 4 vCPUs (Intel Xeon).", "Together these used 14 vCPU-minutes."]}}